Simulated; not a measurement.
{"formula": "NaSc(SeO3)2", "space_group": "Pnma", "property": "orbital make-up of the electronic states", "method": {"name": "r²SCAN, with Löwdin's projections of the states", "program": "our DFT code", "known_error": "In our tests on 61 crystals, our DFT code and VASP agreed within 0.05 eV on a centre and 1 point on a share nine times in ten, but another choice of orbitals often changes a share by 10 to 60% of itself, and typically moves a centre by 0.1 eV, or by 0.3 for an early metal's d and 0.7 for a metal's p."}, "notes": ["Our DFT code projects the states on free atoms' orbitals, made orthogonal by Löwdin's method, and our own script averages over energy, so counts and shares are approximate.", "A shell's centre is the mean energy of the middle 80% of its filled states, over all its element's atoms, and its marks are the means around their 10% and 90% points. Its count includes its share of the bonds, so a formally empty shell has one too.", "What a shell has below the lowest energy that is counted, as in the 2s bands of N, O and F, is left out, so its count can be short.", "Energies are from the valence-band top, and states are counted down to −12 eV. A shell may have gaps between its marks, so its centre is a mean and needn't be a level. Weight in a distant band can pull a mark far out, and the centre too.", "The shares of the highest filled and the lowest empty state are means over any states that are degenerate with them. Those within 0.3 eV can differ, since a flatter band nearby can outweigh that state.", "The rest of the states lies in shells that aren't named, such as most elements' outer s, or in no orbital, as between the atoms. Most metals' empty p shells aren't projected on, so their neighbours' counts and shares take in part of that weight.", "The d shell of Sc is wide enough to take in part of the neighbours' states, so its weight in the filled states can be too high.", "These states are calculated without spin–orbit coupling, which would split Se 4p.", "The remaining notes are on the crystal's structure and ground state.", "The gap in r²SCAN is typically 20 to 30% too narrow, by our tests."], "values": {"filled_shells": {"Sc 3d": {"electrons_per_atom": 1.2, "centre_eV": -3.35, "lower_mark_eV": -6.9, "upper_mark_eV": -1.2}, "Se 4p": {"electrons_per_atom": 2.1, "centre_eV": -4.94, "lower_mark_eV": -6.2, "upper_mark_eV": -1.2}, "O 2p": {"electrons_per_atom": 4.9, "centre_eV": -2.71, "lower_mark_eV": -6.0, "upper_mark_eV": -0.8}}, "shares_within_0.3_eV_of_the_valence_band_top_percent": {"O 2p": 73, "Se 4p": 12, "Sc 3d": 1, "the rest": 14}, "shares_within_0.3_eV_of_the_conduction_band_bottom_percent": {"Sc 3d": 36, "Se 4p": 36, "O 2p": 14, "the rest": 14}, "shares_of_the_highest_filled_state_percent": {"O 2p": 74, "Se 4p": 12, "the rest": 14}, "shares_of_the_lowest_empty_state_percent": {"Se 4p": 40, "Sc 3d": 34, "O 2p": 14, "the rest": 12}}, "structure": {"cell": {"a": 12.793, "b": 5.497, "c": 8.149}, "sites": [["Na", "4c", 0.1073, 0.25, 0.0129], ["Sc", "4c", 0.4008, 0.25, 0.2008], ["Se", "4c", 0.2081, 0.25, 0.4952], ["Se", "4c", 0.4293, 0.25, 0.7826], ["O", "4c", 0.336, 0.25, 0.4383], ["O", "4c", 0.476, 0.25, 0.9766], ["O", "8d", 0.0037, 0.5131, 0.1974], ["O", "8d", 0.2102, 0.0079, 0.625]], "relaxed_in": "r²SCAN", "starting_structure": "a measured one from the Crystallography Open Database"}, "ground_state": {"method": "r²SCAN", "program": "our DFT code", "energy_above_hull_meV_per_atom": 0, "magnetic_order": "none"}, "run_times": {"this_property": ["Our DFT code, r²SCAN single point with density of states (40 atoms, 45 k-points, 350-point k-mesh for the density of states): 72 s on 16 vCPUs (AMD EPYC)."]}}